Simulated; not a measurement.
{"formula": "Li3NbO4", "space_group": "P2/c", "property": "point defect", "of": {"defect": "interstitial Li"}, "method": {"name": "DD-RSH-CAM supercell at one k-point, with the atoms held where r²SCAN left them after a search in PBEsol, and corrected for its size", "program": "VASP 6.6.1, with our DFT code for the band gap and the permittivities, and pydefect 0.10.1 for the correction"}, "notes": ["Charges from +1 to −1 were calculated, in a supercell of 96 atoms whose images lie 9.8 Å apart. There, at one mean-value k-point, away from Γ, VASP relaxed seven defect structures with PBEsol, and then, with r²SCAN, the best at each charge that the defect held. A relaxation stops, often at its first step in the second functional, once it is predicted to gain under 4 meV more in the first or 8 meV in the second, and that gain is counted. One that runs out of steps may have up to 50 meV left. The size correction (after Kumagai and Oba) uses a static permittivity of 15 to 29 by axis.", "VASP then ran DD-RSH-CAM on four of the defect's structures and on the perfect cell, with the atoms held. Those are the states that were stable in r²SCAN or might become so, and the hybrid hasn't tested any other charge. The valence-band top is the perfect cell's highest level, moved by r²SCAN's step from its k-point to the true top, and the gap of 7.0 eV is DD-RSH-CAM's by our DFT code. DD-RSH-CAM's share of exact exchange falls from 100% at short range to 26% at long range, which is the inverse of the crystal's electronic permittivity, and is half way between at 0.3 Å. Where a band edge is made of d levels whose shell isn't full, DD-RSH-CAM's gap can be far too wide: by 1 to 3 eV in the monoxides from MnO to NiO (Liu et al., 2020, J. Phys.: Condens. Matter 32, 015502). In our tests it is 0.7 eV too wide in TiO₂, whose shell is empty, and in LiCoO₂, whose cobalt has no moment, it is 6.5 eV where HSE06 gives 4.2.", "Only its likeliest places were calculated, so a lower one may have been missed. Only the nearest neighbours are listed, so longer bonds may be left out.", "The remaining notes are on the crystal's structure and ground state.", "In a wide-gap oxide of Ti, V, Nb, Ta, Mo or W, the gap in r²SCAN is typically 0 to 15% below the measured edge of absorption, by our tests."], "caution": "Some of these results are doubtful; see the notes after them.", "structure": {"cell": {"a": 5.11, "b": 6.009, "c": 5.109, "beta": 108.78}, "sites": [["Li", "2e", 0, 0.0884, 0.25], ["Li", "2e", 0, 0.6283, 0.25], ["Li", "2f", 0.5, 0.8713, 0.25], ["Nb", "2f", 0.5, 0.3416, 0.25], ["O", "4g", 0.257, 0.136, 0.0172], ["O", "4g", 0.2749, 0.3901, 0.4976]], "relaxed_in": "r²SCAN", "starting_structure": "a calculated one from the Open Quantum Materials Database"}, "values": {"host_band_gap_eV": 7.04, "stable_charges": [1, 0], "further_charges_may_be_stable": true, "transition_levels": [{"charges": "+1/0", "above_valence_band_eV": 5.6, "below_conduction_band_eV": 1.44}]}, "ground_state": {"method": "r²SCAN", "program": "our DFT code", "energy_above_hull_meV_per_atom": 6, "magnetic_order": "none"}, "notes_on_the_results": {"notes": ["The study in r²SCAN has these doubts. A charge more negative than 0 would be unusual for this defect, and isn't counted. By this method an electron also traps itself in the perfect crystal, by 0.81 eV, so no more than the rest of its depth binds it to the defect. Whether a charge more negative than 0 is stable isn't known, since that turns on an energy that this method can't give. The hybrid ran only on its structures, so a level beside a charge of −1 isn't settled here either.", "As the Fermi level rises through the gap, the defect's charge seems to go from +1 to 0, then −1. (+1/0) lies 5.60 eV above the valence-band top and 1.44 eV below the conduction-band bottom. (0/−1) isn't settled, and came out 6.00 eV above the valence-band top and 1.04 eV below the conduction-band bottom.", "Counting from the valence-band top, the study from r²SCAN's energies, in HSE06's gap of 5.5 eV, has (+1/0) at 4.37 eV; (0/−1) unsettled at 5.29 eV. That puts (+1/0) 1.10 eV below HSE06's conduction-band bottom. That study's energy at a charge of 0 isn't plain r²SCAN's, whose self-interaction tends to spread a carrier. The trapped electron's energy is taken from its orbital, as calculated in the same structure without that carrier. Not all of that study's levels are settled.", "At a charge of +1, it has 4 O at 1.84 to 1.88 Å and 3 Li at 2.18 to 2.25 Å. At a charge of 0, with one unpaired electron and 80% of the atoms' spin on two Nb, it has 4 O at 1.86 Å and 3 Li at 2.17 to 2.21 Å. At a charge of −1, it has 4 O at 1.72 to 1.95 Å.", "At a charge of −1, DD-RSH-CAM leaves a force of 0.8 eV/Å, net of any in the perfect cell, on an atom, so that state might gain up to some tenths of an eV by relaxing. With self-interaction taken out, the study in r²SCAN traps an electron 1.10 eV from the conduction-band bottom, at a charge of 0. Methods can differ by half an eV or more on such a carrier, even on one structure.", "At a charge of −1 the defect has more electrons than its kind usually holds. The extra electrons may be trapped on the host's atoms beside it, and no run shows whether they would be lower if trapped far away.", "The remaining notes are on the crystal's structure and ground state.", "The crystal lies 6 meV per atom above another structure of this formula, a measured one (COD 2009724) in space group I-43m."], "on_the_method": {"known_error": "This sort of defect wasn't checked systematically, but donors' levels deeper than 0.1 eV were 0.4 eV from measured ones on average, and anion vacancies' 0.2 eV."}}, "run_times": {"this_property": ["Our DFT code, r²SCAN DFPT permittivity and Born charges with their ground state (16 atoms, 60 k-points, further k-points of its own for the field's response): 8 s on 16 vCPUs (AMD EPYC).", "Our DFT code, RPA@r²SCAN dielectric matrix at one q-point with its ground state (16 atoms, 4 k-points, 1,333 empty bands, 150 eV screening cutoff): 22 s on 16 vCPUs (Intel Xeon).", "Our DFT code, DD-RSH-CAM single point (16 atoms, 45 k-points): 35 s on 16 vCPUs (Intel Xeon).", "Our DFT code, DD-RSH-CAM's screened stand-in single point with band energies (16 atoms, 45 k-points, bands at 6 k-points): 62 s on 16 vCPUs (Intel Xeon).", "Our DFT code, r²SCAN single point (16 atoms, 60 k-points): 5 s on 4 vCPUs (Intel Xeon).", "Our DFT code, HSE06 single point with band energies (16 atoms, 45 k-points, bands at 6 k-points): 29 s on 16 vCPUs (AMD EPYC).", "Our DFT code, r²SCAN single point with band energies (16 atoms, 144 k-points, bands at 4 k-points): 9 s on 4 vCPUs (Intel Xeon).", "Our DFT code, r²SCAN DFPT Γ-point phonons, permittivity and Born charges with their ground state (16 atoms, 60 k-points, further k-points of its own for the field's response): 24 s on 16 vCPUs (AMD EPYC).", "pydefect, finite-size charge corrections, 16 runs: 2 to 5 s each on 4 vCPUs, summing to 44 s.", "Its runs, timed or not, include those on the perfect crystal, and the semilocal search for the defect's structures."]}}